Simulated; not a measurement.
{"formula": "Nb2S3", "space_group": "P2_1/m", "property": "Raman spectrum", "method": {"name": "harmonic modes at Γ, from force constants by displacements in r²SCAN", "program": "The DFT code, with our own scripts for the modes and their symmetries", "known_error": "In our tests on 8 metals, half of 23 measured Raman lines were met within 2.1%, but three were 13 to 15% off."}, "notes": ["Only a few kinds of bond are examined in naming a mode's motion, so it may also stretch others.", "The lines' areas aren't calculated.", "Scattering by magnons is left out.", "The k-points can move a metal's low modes far: in our tests a denser mesh raised one by half in one metal, and made a large imaginary one real in another.", "Wavevectors q are in the reciprocal axes of the conventional cell."], "caution": "Some of these results are doubtful; see the notes after them.", "structure": {"cell": {"a": 6.225, "b": 3.377, "c": 8.883, "beta": 102.77}, "sites": [["Nb", "2e", 0.1207, 0.25, 0.1362], ["Nb", "2e", 0.3145, 0.25, 0.5077], ["S", "2e", 0.5224, 0.25, 0.3031], ["S", "2e", 0.7377, 0.25, 0.0131], ["S", "2e", 0.9625, 0.25, 0.6565]], "relaxed_in": "r²SCAN", "starting_structure": "a calculated one from the Open Quantum Materials Database"}, "values": {"lines_allowed_by_symmetry": 15, "strongest_line_cm-1": null, "strongest_line_percent_of_area": null, "strongest_line_efficiency_1e-9_per_cm_per_sr": null, "total_efficiency_1e-9_per_cm_per_sr": null, "lines": [{"frequency_cm-1": 110, "symmetry": "Bg", "kinetic_energy_and_motion": "Nb 72%, S 28%"}, {"frequency_cm-1": 116, "symmetry": "Ag", "kinetic_energy_and_motion": "Nb 62%, S 38%"}, {"frequency_cm-1": 123, "symmetry": "Bg", "kinetic_energy_and_motion": "Nb 80%, S 20%"}, {"frequency_cm-1": 161, "symmetry": "Ag", "kinetic_energy_and_motion": "Nb 74%, S 26%"}, {"frequency_cm-1": 176, "symmetry": "Ag", "kinetic_energy_and_motion": "Nb 69%, S 31%"}, {"frequency_cm-1": 203, "symmetry": "Ag", "kinetic_energy_and_motion": "Nb 69%, S 31%"}, {"frequency_cm-1": 249, "symmetry": "Bg", "kinetic_energy_and_motion": "S 91%; stretches Nb–S"}, {"frequency_cm-1": 273, "symmetry": "Ag", "kinetic_energy_and_motion": "S 82%, Nb 18%; stretches Nb–S"}, {"frequency_cm-1": 278, "symmetry": "Bg", "kinetic_energy_and_motion": "S 87%"}, {"frequency_cm-1": 282, "symmetry": "Ag", "kinetic_energy_and_motion": "S 78%, Nb 22%"}, {"frequency_cm-1": 298, "symmetry": "Ag", "kinetic_energy_and_motion": "S 79%, Nb 21%; stretches Nb–S"}, {"frequency_cm-1": 310, "symmetry": "Bg", "kinetic_energy_and_motion": "S 74%, Nb 26%; stretches Nb–S"}, {"frequency_cm-1": 331, "symmetry": "Ag", "kinetic_energy_and_motion": "S 63%, Nb 37%; stretches Nb–S"}, {"frequency_cm-1": 384, "symmetry": "Ag", "kinetic_energy_and_motion": "S 88%; stretches Nb–S"}, {"frequency_cm-1": 391, "symmetry": "Ag", "kinetic_energy_and_motion": "S 84%, Nb 16%; stretches Nb–S"}], "optical_modes_by_where_symmetry_allows_them": {"Raman": "10Ag + 5Bg", "infrared": "4Au + 8Bu"}}, "ground_state": {"method": "r²SCAN", "program": "dft", "energy_above_hull_meV_per_atom": 80, "magnetic_order": "ferromagnetic", "kind_of_order_is_decided_in_this_method": false}, "notes_on_the_results": {"notes": ["In r²SCAN the crystal has no gap, so any laser would be in resonance.", "Its harmonic spectrum, by frozen waves, has a mode of 24i cm⁻¹ at q = (0, 1/4, 0), so the crystal may distort at 0 K, and all of this is for the undistorted structure. r²SCAN can invent an imaginary mode in a magnetic metal: in our test it gave a stable ferromagnet (hcp Co) a large one, in two programs.", "The remaining notes are on the crystal's structure and ground state.", "The crystal lies 80 meV per atom above another structure of this formula, one from our own calculations in space group P6_322.", "The magnetic order is undecided, since the lowest states are too close to rank with confidence. DFT often gives a metal weak moments that the real one lacks, so this one's may not be real."]}, "run_times": {"this_property": ["r²SCAN finite-difference Γ-point phonons with their ground state (10 atoms, 480 k-points, spin-polarised): 20 min on 16 vCPUs (Intel Xeon)."]}}